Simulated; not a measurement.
{"step": "H in the O vacancy → the vacancy + H on a nearby anion, in a cell of charge +1", "site": "a vacancy of O", "place": "2.3 Å into the amorphous InGaZnO₄ from interface 1, amorphous InGaZnO₄ under amorphous SiO₂", "stack": "amorphous SiO₂ on amorphous InGaZnO₄ (model 2)", "series": ["the reactions of one O vacancy (at O106, a vacancy of O) in a stack of amorphous SiO₂ on amorphous InGaZnO₄ (model 2), by the reagent", "the step H in the O vacancy → the vacancy + H on a nearby anion, in a cell of charge +1, at the O vacancy of amorphous InGaZnO₄ in a stack of amorphous SiO₂ on amorphous InGaZnO₄ (model 2), by its depth at interface 1, amorphous InGaZnO₄ under amorphous SiO₂"], "model": "The clean cell has 245 atoms and is 11.0 × 11.0 Å in the plane. It repeats 14 Å of amorphous InGaZnO₄ and 13 Å of amorphous SiO₂, with no vacuum. The periodic stack has 14 Å of amorphous InGaZnO₄ and 13 Å of amorphous SiO₂, with two abrupt interfaces and no hydrogen. Both glasses were melted and quenched together, with walls to keep their cations from mixing, on the learned potential NEP89, and then annealed on the learned potential PET-MAD, while a restraint kept the layers from polarising along the normal. This one was chosen from 8 that r²SCAN relaxed, by their energies, gaps, built-in fields and odd coordinations. r²SCAN aged it by keeping whichever of 280 local disturbances lowered it, and relaxed its atoms and its period at a fixed area. It is one model of many possible local structures.", "method": "Plane-wave PAW DFT in our DFT code, with waves that fade out about a cutoff of 510 eV and end at 561, the one k-point (¼, ¼, ¼) and 0.01 eV of Gaussian smearing. A model of springs sketched routes for this step, with its possible partners and the sides from which they meet. A learned potential followed those, and proposed 4 routes. The meta-GGA r²SCAN took a single point at each one's top, and relaxed the ends of each, with all atoms free in a fixed lattice. It ran a climbing-image nudged elastic band of five inner images on 1 of them. The screened hybrid HSE06 then relaxed that route's ends and band again. The values in the double range-separated hybrid HISS are single points on HSE06's structures. A charge's periodic images are removed by this study's own solution of Komsa and Pasquarello's model for layered dielectrics. A band edge is the bulk's in the same functional, lined up by the potential in its layer. Every functional's start, top and end were solved with a search for lower electronic states. This is one step at one site of one model, and another mechanism can be lower. The energies have no vibrations, tunnelling or temperature.", "known_errors": "Against 10 measured activation energies of H₂'s reaction with dangling bonds and of the H's loss, with zero-point terms, HSE06 was 0.35 eV off on average (16% of their size). That missed our marks, but beat predicting no change between like cases. The others' mean misses were: HISS 0.36 eV (17%), r²SCAN 0.39 eV (18%). At the Si and Ge of a channel, its barriers counted from H₂ in the gas were on average 0.33 eV too low (21%), and its energies to free an H atom 0.48 eV too high (18%). Some of the measured barriers count from H₂ dissolved in the oxide, which could move that first error by 0.1 eV (6%) either way. Those are all in Si, SiGe, SiC or SiO₂, and no other material's, passivant's or step's energy was checked. In 162 cases drawn at random, a wider search from another seed found a top over 0.1 eV lower in r²SCAN for 11, by up to 1.05 eV (65% of its barrier). In 124 cases, VASP's r²SCAN barrier on the same structures differed by 0.01 eV on average (0.9%).", "notes": ["In HSE06 and r²SCAN an atom over 5 Å away moves by over 0.4 Å between the ends, so the energies may include a change in the stack itself.", "In r²SCAN another route's end, with the products placed otherwise, lies 0.37 eV under this one's, so the barrier from there is that much higher.", "The two paths differ in whether Zn56–O86 and In36–O87 change, so some of the functionals' spread may come from that.", "HSE06's end relaxed to another structure than r²SCAN's, with an atom over 0.7 Å away, so their reaction energies and the barriers from there can't be compared."], "conventions": "The reaction energy is the end's less the start's. Each is this route's own local minimum, with the reactants or the products side by side, and their lowest form can lie well under it. Atoms keep their numbers in the clean stack, but for added ones and the site's own H, which follow those, and z runs across the layers. Each near atom is given in one periodic image, so a bond may cross the cell's edge. An IAO charge is an atom's charge in our DFT code's intrinsic atomic orbitals. This thin cell's gap is wider than the bulk's, so it can hold a carrier on atoms that it would leave in a thick layer.", "bonds_in_HSE06": {"broken": ["In33–O186", "In33–H246", "In34–O192", "Zn44–O186", "Zn44–H246", "Zn56–O86"], "formed": ["In33–Zn44", "In36–O192", "Zn44–O126", "O186–H246"]}, "barrier_eV": {"HSE06": 1.51, "HISS": 1.72, "r²SCAN": 1.39}, "reverse_barrier_eV": {"HSE06": 2.01, "HISS": 2.16, "r²SCAN": 1.52}, "reaction_energy_eV": {"HSE06": -0.5, "HISS": -0.44, "r²SCAN": -0.13}, "agreement_of_the_functionals": "The hybrids' path and the others' join different structures, so their values can't be compared.", "paths": {"HSE06": {"distance_along_it_angstrom": [0.0, 1.28, 2.79, 4.36, 5.84, 7.39, 8.86], "uncorrected_energy_eV": [0.0, 0.42, 1.55, 0.05, -0.17, -0.25, -0.45], "lengths_angstrom": {"In33–Zn44": [2.97, 3.25, 3.11, 2.74, 2.66, 2.67, 2.65], "In33–O186": [2.3, 2.12, 2.33, 2.74, 2.9, 3.02, 2.96], "In33–H246": [1.92, 1.91, 1.97, 2.58, 2.95, 2.83, 2.65], "In34–O192": [2.32, 2.34, 2.38, 2.54, 2.86, 3.04, 2.91], "In36–O192": [3.03, 3.01, 2.91, 2.54, 2.3, 2.22, 2.26], "Zn44–O126": [2.95, 2.17, 2.05, 2.09, 2.14, 2.23, 2.22], "Zn44–O186": [1.99, 3.0, 3.09, 3.11, 2.96, 2.8, 2.94], "Zn44–H246": [1.74, 1.6, 1.67, 2.3, 2.6, 3.2, 3.46], "Zn56–O86": [2.14, 2.19, 2.21, 2.26, 2.34, 2.35, 2.45], "O186–H246": [2.6, 2.67, 1.47, 0.96, 0.96, 0.96, 0.97]}}, "r²SCAN": {"distance_along_it_angstrom": [0.0, 1.34, 2.8, 3.98, 5.28, 6.63, 7.8], "uncorrected_energy_eV": [0.0, 0.4, 1.44, 0.26, 0.03, -0.06, -0.08], "lengths_angstrom": {"In33–Zn44": [2.96, 3.27, 3.1, 2.77, 2.67, 2.63, 2.65], "In33–O186": [2.27, 2.12, 2.29, 2.6, 2.73, 2.89, 2.93], "In33–H246": [1.94, 1.91, 2.01, 2.47, 2.77, 3.08, 2.9], "In34–O192": [2.33, 2.35, 2.37, 2.44, 2.64, 2.94, 3.03], "In36–O87": [2.42, 2.41, 2.41, 2.42, 2.52, 2.73, 2.83], "In36–O192": [3.02, 2.99, 2.92, 2.7, 2.46, 2.28, 2.24], "Zn44–O126": [2.91, 2.16, 2.05, 2.07, 2.1, 2.13, 2.19], "Zn44–O186": [2.0, 3.06, 3.1, 3.12, 3.02, 2.93, 2.8], "Zn44–H246": [1.72, 1.57, 1.64, 2.21, 2.43, 2.6, 2.98], "O186–H246": [2.59, 2.65, 1.48, 0.97, 0.97, 0.96, 0.96]}}}, "hydrogen's_vibrations_in_r²SCAN": {"moving_atoms_with_all_others_held": ["H246"], "harmonic_modes_per_cm": {"start": [567, 1182, 1297], "top": ["733i", 590, 1369], "end": [266, 961, 3665]}, "zero_point_energy_to_add_eV": {"barrier": {"H": -0.067, "D": -0.048}, "reverse_barrier": {"H": -0.182, "D": -0.129}, "reaction_energy": {"H": 0.114, "D": 0.081}}}, "rates": {"about": "Estimates as (kT/h) exp(−barrier/kT), with any zero-point term above, and with no entropy or tunnelling. They are for atoms that already lie as at that end, so the supply of a reactant isn't in them. A barrier under 0.15 eV has none, nor has a path with no top between its ends, or an end that is held or that lies over a dip. The isotope ratio is from the harmonic partition functions of the modes above. An error of 0.1 eV is a factor of 18 at 125 °C, and of 6 at 400 °C.", "forward at 125 °C": {"log10_per_second": {"HSE06": -5.3, "HISS": -8.0, "r²SCAN": -3.8}, "rate_over_that_with_D_for_every_moving_H": 1.9}, "forward at 400 °C": {"log10_per_second": {"HSE06": 2.3, "HISS": 0.8, "r²SCAN": 3.2}, "rate_over_that_with_D_for_every_moving_H": 1.6}, "reverse at 125 °C": {"log10_per_second": {"HSE06": -10.2, "HISS": -12.1, "r²SCAN": -4.0}, "rate_over_that_with_D_for_every_moving_H": 5.4}, "reverse at 400 °C": {"log10_per_second": {"HSE06": -0.5, "HISS": -1.7, "r²SCAN": 3.1}, "rate_over_that_with_D_for_every_moving_H": 2.8}}, "electrons_in_HSE06": {"gap of amorphous InGaZnO₄, eV": 2.62, "start": {"iao_charges": {"H246": -0.34, "Ga19": 1.07, "Zn44": 1.52, "In33": 1.14, "O186": -1.03}}, "top": {"iao_charges": {"H246": -0.07, "Ga19": 1.06, "Zn44": 1.35, "In33": 1.03, "O186": -0.96}, "localised orbitals over the valence edge of amorphous InGaZnO₄": [{"eV": 0.61, "spin": "both", "filling": 1.0, "largest_shares": {"O186": 0.29, "H246": 0.2, "Zn44": 0.13, "In33": 0.06}}]}, "end": {"iao_charges": {"H246": 0.38, "Ga19": 1.03, "Zn44": 1.34, "In33": 0.59, "O186": -0.88}, "localised orbitals over the valence edge of amorphous InGaZnO₄": [{"eV": 0.47, "spin": "both", "filling": 1.0, "largest_shares": {"In33": 0.26, "Zn44": 0.24, "O122": 0.07, "O126": 0.07}}]}}, "ends_in_HSE06": {"start": [{"atom": "H246", "bonds_angstrom": {"Zn44": 1.745, "In33": 1.919}, "bond_angles_degrees": [108.2]}, {"atom": "Ga19", "bonds_angstrom": {"O107": 1.833, "O202": 1.839, "O127": 1.88, "O126": 2.001}, "bond_angles_degrees": [80.0, 94.8, 101.3, 110.5, 125.7, 146.1]}, {"atom": "Zn44", "bonds_angstrom": {"H246": 1.745, "O224": 1.9, "O186": 1.987, "O234": 2.019}, "bond_angles_degrees": [86.3, 88.0, 108.8, 120.9, 126.6, 130.5]}, {"atom": "In33", "bonds_angstrom": {"H246": 1.919, "O122": 2.093, "O79": 2.12, "O241": 2.146, "O78": 2.221, "O186": 2.301}}, {"atom": "O186", "bonds_angstrom": {"Si157": 1.642, "Zn44": 1.987, "In33": 2.301}, "bond_angles_degrees": [87.3, 118.3, 150.2]}], "end": [{"atom": "H246", "bonds_angstrom": {"O186": 0.975}}, {"atom": "Ga19", "bonds_angstrom": {"O107": 1.831, "O202": 1.845, "O127": 1.855, "O126": 2.012}, "bond_angles_degrees": [81.3, 90.9, 104.0, 115.9, 122.2, 141.4]}, {"atom": "Zn44", "bonds_angstrom": {"O224": 1.915, "O234": 2.127, "O126": 2.218, "In33": 2.645}, "bond_angles_degrees": [81.7, 82.6, 98.4, 102.8, 129.7, 143.8]}, {"atom": "In33", "bonds_angstrom": {"O122": 2.164, "O78": 2.191, "O241": 2.244, "O79": 2.278, "Zn44": 2.645}}, {"atom": "O186", "bonds_angstrom": {"H246": 0.975, "Si157": 1.639}, "bond_angles_degrees": [115.2]}]}, "near_atoms_in_HSE06_angstrom": {"start": {"H246": [-1.25, 0.37, -0.98], "O186": [0.86, 0.22, 0.53], "Zn44": [-0.39, -1.02, -0.37], "In33": [-0.54, 1.93, -0.11], "Si157": [1.96, -0.4, 1.58], "O177": [1.11, -1.48, 2.43], "O224": [-1.04, -2.57, 0.52], "O241": [-1.97, 1.72, 1.47], "O234": [0.02, -2.25, -1.92], "O122": [0.59, 2.56, -1.76], "O79": [0.96, 3.06, 0.88], "O233": [3.14, -1.02, 0.61], "O126": [-2.85, -1.3, -1.99], "Zn56": [3.41, 0.18, -1.08], "O86": [2.27, -0.14, -2.86], "Ga19": [-1.86, -0.12, -3.26], "O127": [-0.18, 0.53, -3.8], "O78": [-1.92, 3.39, -1.06], "O204": [2.62, 0.54, 2.74], "In29": [0.31, -4.06, -0.53], "O76": [3.59, 1.83, -0.21], "In24": [2.4, 3.44, -0.75], "O113": [-4.17, 1.21, -0.71], "Si144": [-1.93, 2.75, 2.76], "Si174": [0.95, 3.61, 2.4], "Ga6": [-4.39, -0.54, -1.33], "O202": [-3.08, 1.26, -3.17], "O210": [1.63, 2.73, 3.55], "Ga17": [-3.5, 2.6, -1.84], "In36": [4.75, -2.36, 0.89], "In34": [-2.86, 5.19, -0.24], "O192": [-4.78, -5.01, 0.79]}, "top, those over 0.1 Å from the start": {"H246": [0.0, 0.0, 0.0], "O186": [1.24, 0.52, 0.61], "Zn44": [-1.09, -1.11, -0.6], "Si157": [2.1, -0.38, 1.63], "O177": [1.07, -1.43, 2.33], "O224": [-1.12, -2.72, 0.44], "O234": [-0.07, -2.35, -2.02], "O79": [0.89, 3.25, 0.83], "O233": [3.25, -1.06, 0.65], "O126": [-2.69, -1.23, -1.87], "O204": [2.81, 0.35, 2.91], "O76": [3.67, 1.88, -0.26], "O210": [1.74, 2.62, 3.38], "In36": [4.85, -2.4, 0.89]}, "end, those over 0.1 Å from the start": {"H246": [1.36, 1.06, 1.01], "O186": [1.25, 0.09, 1.04], "Zn44": [-0.95, -0.96, -0.6], "In33": [-0.8, 1.68, -0.4], "Si157": [2.4, -0.72, 1.88], "O177": [1.62, -1.9, 2.65], "O224": [-1.08, -2.58, 0.41], "O241": [-2.1, 1.76, 1.43], "O79": [0.85, 2.69, 0.8], "O233": [3.44, -1.2, 0.71], "O126": [-2.71, -1.25, -1.92], "Zn56": [3.58, 0.09, -0.88], "O78": [-1.99, 3.33, -1.21], "O204": [3.06, 0.22, 3.04], "In29": [0.36, -3.98, -0.63], "O113": [-4.3, 1.26, -0.7], "Si174": [0.9, 3.25, 2.33], "Ga6": [-4.34, -0.48, -1.39], "O202": [-3.21, 1.17, -3.14], "O210": [1.46, 2.21, 3.4], "Ga17": [-3.65, 2.62, -1.83], "In36": [5.09, -2.6, 0.85], "In34": [-2.73, 5.17, -0.38], "O192": [-5.1, -4.71, 0.89]}}, "run_times": ["r²SCAN relaxation in our DFT code (245 atoms): 64 s on 16 vCPUs (AMD EPYC).", "r²SCAN single point with a search for lower states in our DFT code, 4 runs (245 atoms): 119 to 144 s each on 16 vCPUs (AMD EPYC).", "sketches of the reaction's routes from a model of springs: 5 s on 2 vCPUs (AMD EPYC).", "searches for saddles and their ends with a learned potential, and not DFT (245 atoms): 45 s on one shared H100.", "r²SCAN single point in our DFT code, 4 runs (245 atoms): 46 to 52 s each on 16 vCPUs (AMD EPYC).", "r²SCAN relaxation of a reaction's end in our DFT code, 8 runs (245 atoms): 79 to 347 s each on 16 vCPUs (AMD EPYC, Intel Xeon).", "r²SCAN elastic band in our DFT code (245 atoms): 871 s on 16 vCPUs (AMD EPYC).", "HSE06 relaxation in our DFT code (245 atoms): 499 s on 16 vCPUs (AMD EPYC).", "HSE06 single point with a search for lower states in our DFT code, 3 runs (245 atoms): 34 to 37 s each on one H200.", "HSE06 relaxation of a reaction's end in our DFT code, 2 runs (245 atoms): 22 to 30 s each on one H200.", "HSE06 elastic band in our DFT code (245 atoms): 116 s on one H100.", "HSE06 single point with a search for lower states in our DFT code (245 atoms): 40 s on one H100.", "HISS single point with a search for lower states in our DFT code, 4 runs (245 atoms): 51 to 63 s each on one H200.", "r²SCAN displacements of hydrogen in our DFT code, 3 runs (245 atoms): 142 to 185 s each on 16 vCPUs (AMD EPYC)."]}